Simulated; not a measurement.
{"series": "XPS lines: 2 F, at the vacancy that O113 leaves in a stack of amorphous HfO₂ on amorphous InGa₃Zn₂O₈, and in stacks made from the same glass, by the channel's share of In among In and Ga", "what_changes": "the channel's share of In among In and Ga, and with it the glass's own bonds and built-in field, as it rearranged when its cations were replaced. So a change between members is partly an accident of this small cell, and needn't have the sign of the mean over a film. The atom with the hole differs too, as each member says", "about": "These values are gathered from the members' own records, and the series may have further members that aren't given here. A pair of members is compared in the methods that have both. The methods disagree on it if two put it in opposite orders, each by more than any stated margin, and it's otherwise too close to tell if one is within that margin. Signs are counted likewise. A percentage is null where the mean size is within the margin. Agreement between methods doesn't show that they're right.", "quantities": [{"quantity": "the added atom's F 1s binding energy on a scale that puts the mean O 1s line of the amorphous HfO₂ at 531 eV, in eV, with the defect in charge 0", "methods_and_checks": [{"for": ["25%: a vacancy of O, with 2 F (built at O113), 0.2 Å into the amorphous HfO₂ from interface 1: F261, added, with bonds to two Hf", "25%: a vacancy of O, with 2 F (built at O113), 0.2 Å into the amorphous HfO₂ from interface 1: F262, added, with bonds to two Hf and one Zn"], "about": "XPS binding energies by ΔSCF in VASP 6.6.1, with plane waves to 420 eV and PAW potentials, in the screened hybrid HSE06, the meta-GGA r²SCAN and the GGA PBEsol, each self-consistent. A binding energy is the total energy with one core electron taken from one atom, less the ground state's, with the atoms held. The valence electrons relax about the hole. The hole is spherical and has no spin, and the other core electrons are frozen, so there are no multiplets, spin–orbit splittings, satellites or widths. The structures were relaxed beforehand in our DFT code's HSE06. The runs have the one k-point (¼, ¼, ¼). The electron leaves the cell, and the hole's periodic images are removed by this study's own solution of Komsa and Pasquarello's model, with the layers' calculated optical permittivities. That leaves a lone hole at its nearest interface, with the thick layer on each side going on for ever, and with any layer of under 8.5 Å between them as it is. No layer has free carriers. The defect has the lowest form that a search found near its site, from starts that were built by rule or proposed by learned potentials. It's named as it was built, and its bonds show what it became. Only a few of the added and near atoms have a hole. Most near ones were picked for a bond to an added atom or for the largest change of their potential in our DFT code, so they aren't typical. Each charge has the spin that a search for lower electronic states found in our DFT code, and keeps it with the hole. Of the charges that stayed at the defect, those given are up to three that HSE06 has lowest as the Fermi level crosses the upper half of the gap of amorphous InGa₃Zn₂O₈, with the one at its top, and the neutral one of a bare O vacancy. None under −4 was tried, and those over +4 only for some impurities and added protons. The defect's own images are removed by that model too, with static permittivities, and its cell is lined up with the clean stack at the far atoms. Each binding energy is calculated as a difference from the same line in a gas, and put on an absolute scale by the measured F 1s at 694.23 eV in HF (as given in Huang, J. Chem. Theory Comput., 20, 7990, 2024). A shift uses no measured value. The valence edge of amorphous InGa₃Zn₂O₈ is its bulk's, at the layer's middle in the clean stack, in each functional's own bands, and a crystal's includes spin–orbit coupling. Its distance from this cell's last filled level is our DFT code's, with r²SCAN's for PBEsol. A measurement from the Fermi level is higher by that level's height over the edge. Against measurements, this study's HSE06 values (r²SCAN's at metals) were off on average by 0.32 eV (28.4%) in 55 shifts of atoms at interfaces or defects (with the right sign in 50 of the 51 of 0.3 eV or more), 0.33 eV (12.1%) in 16 shifts between layers (with the right sign in 16 of the 16 of 0.3 eV or more) and 0.42 eV (42% of a typical shift of 1 eV) in 38 lines counted from another element's or from a metal's Fermi level. Our marks are 25% with nine right signs in ten for each of the first two groups, and 0.5 eV for the third. By those, the first misses. Without GeO₂'s values, whose miss led us to change Ge's PAW file, the first group was 0.29 eV (26.6%) off, and the first misses. 49 more measured values have no calculated one. A measured peak's assignment to a bonding is itself often inferred, and some were measured on another shell, as Ga's and Ge's 3d. As a test of the frozen core, HSE06's shifts between gas molecules were set against all-electron ΔSCF in PySCF: F 1s was, on average over 9 shifts, 0.05 eV (3%) off, mostly too large. Each value is a layer's mean, in one small model, and atoms of one bonding differ by a few tenths of an eV in a glass. The core is frozen but for the hole."}, {"for": ["50%: a vacancy of O, with 2 F (built at O113), 0.8 Å into the amorphous HfO₂ from interface 1: F262, added, with bonds to two Hf"], "about": "XPS binding energies by ΔSCF in VASP 6.6.1, with plane waves to 420 eV and PAW potentials, in the screened hybrid HSE06, the meta-GGA r²SCAN and the GGA PBEsol, each self-consistent. A binding energy is the total energy with one core electron taken from one atom, less the ground state's, with the atoms held. The valence electrons relax about the hole. The hole is spherical and has no spin, and the other core electrons are frozen, so there are no multiplets, spin–orbit splittings, satellites or widths. The structures were relaxed beforehand in our DFT code's HSE06. The runs have the one k-point (¼, ¼, ¼). The electron leaves the cell, and the hole's periodic images are removed by this study's own solution of Komsa and Pasquarello's model, with the layers' calculated optical permittivities. That leaves a lone hole at its nearest interface, with the thick layer on each side going on for ever, and with any layer of under 8.5 Å between them as it is. No layer has free carriers. The defect has the lowest form that a search found near its site, from starts that were built by rule or proposed by learned potentials. It's named as it was built, and its bonds show what it became. Only a few of the added and near atoms have a hole. Most near ones were picked for a bond to an added atom or for the largest change of their potential in our DFT code, so they aren't typical. Each charge has the spin that a search for lower electronic states found in our DFT code, and keeps it with the hole. Of the charges that stayed at the defect, those given are up to three that HSE06 has lowest as the Fermi level crosses the upper half of the gap of amorphous InGaZnO₄, with the one at its top, and the neutral one of a bare O vacancy. None under −4 was tried, and those over +4 only for some impurities and added protons. The defect's own images are removed by that model too, with static permittivities, and its cell is lined up with the clean stack at the far atoms. Each binding energy is calculated as a difference from the same line in a gas, and put on an absolute scale by the measured F 1s at 694.23 eV in HF (as given in Huang, J. Chem. Theory Comput., 20, 7990, 2024). A shift uses no measured value. The valence edge of amorphous InGaZnO₄ is its bulk's, at the layer's middle in the clean stack, in each functional's own bands, and a crystal's includes spin–orbit coupling. Its distance from this cell's last filled level is our DFT code's, with r²SCAN's for PBEsol. A measurement from the Fermi level is higher by that level's height over the edge. Against measurements, this study's HSE06 values (r²SCAN's at metals) were off on average by 0.32 eV (28.4%) in 55 shifts of atoms at interfaces or defects (with the right sign in 50 of the 51 of 0.3 eV or more), 0.33 eV (12.1%) in 16 shifts between layers (with the right sign in 16 of the 16 of 0.3 eV or more) and 0.42 eV (42% of a typical shift of 1 eV) in 38 lines counted from another element's or from a metal's Fermi level. Our marks are 25% with nine right signs in ten for each of the first two groups, and 0.5 eV for the third. By those, the first misses. Without GeO₂'s values, whose miss led us to change Ge's PAW file, the first group was 0.29 eV (26.6%) off, and the first misses. 49 more measured values have no calculated one. A measured peak's assignment to a bonding is itself often inferred, and some were measured on another shell, as Ga's and Ge's 3d. As a test of the frozen core, HSE06's shifts between gas molecules were set against all-electron ΔSCF in PySCF: F 1s was, on average over 9 shifts, 0.05 eV (3%) off, mostly too large. Each value is a layer's mean, in one small model, and atoms of one bonding differ by a few tenths of an eV in a glass. The core is frozen but for the hole."}], "members": [{"member": "25%: a vacancy of O, with 2 F (built at O113), 0.2 Å into the amorphous HfO₂ from interface 1: F261, added, with bonds to two Hf", "note": "With the defect in charge 0, 4 bonds beyond the defect's own atoms have formed or broken, so the changes include a rearrangement of the stack. "}, {"member": "25%: a vacancy of O, with 2 F (built at O113), 0.2 Å into the amorphous HfO₂ from interface 1: F262, added, with bonds to two Hf and one Zn", "note": "With the defect in charge 0, 4 bonds beyond the defect's own atoms have formed or broken, so the changes include a rearrangement of the stack. "}, {"member": "50%: a vacancy of O, with 2 F (built at O113), 0.8 Å into the amorphous HfO₂ from interface 1: F262, added, with bonds to two Hf", "note": "With the defect in charge 0, Zn57 lies 2.0 Å from its own site in the clean stack; 10 bonds beyond the defect's own atoms have formed or broken, so the changes include a rearrangement of the stack."}]}, {"quantity": "the change that the defect makes in an atom's Hf 4f binding energy, in eV, with the defect in charge 0", "methods_and_checks": [{"for": ["25%: a vacancy of O, with 2 F (built at O113), 0.2 Å into the amorphous HfO₂ from interface 1: Hf144, bonded to the added F, with bonds to six O and two F"], "about": "XPS binding energies by ΔSCF in VASP 6.6.1, with plane waves to 420 eV and PAW potentials, in the screened hybrid HSE06, the meta-GGA r²SCAN and the GGA PBEsol, each self-consistent. A binding energy is the total energy with one core electron taken from one atom, less the ground state's, with the atoms held. The valence electrons relax about the hole. The hole is spherical and has no spin, and the other core electrons are frozen, so there are no multiplets, spin–orbit splittings, satellites or widths. The structures were relaxed beforehand in our DFT code's HSE06. The runs have the one k-point (¼, ¼, ¼). The electron leaves the cell, and the hole's periodic images are removed by this study's own solution of Komsa and Pasquarello's model, with the layers' calculated optical permittivities. That leaves a lone hole at its nearest interface, with the thick layer on each side going on for ever, and with any layer of under 8.5 Å between them as it is. No layer has free carriers. The defect has the lowest form that a search found near its site, from starts that were built by rule or proposed by learned potentials. It's named as it was built, and its bonds show what it became. Only a few of the added and near atoms have a hole. Most near ones were picked for a bond to an added atom or for the largest change of their potential in our DFT code, so they aren't typical. Each charge has the spin that a search for lower electronic states found in our DFT code, and keeps it with the hole. Of the charges that stayed at the defect, those given are up to three that HSE06 has lowest as the Fermi level crosses the upper half of the gap of amorphous InGa₃Zn₂O₈, with the one at its top, and the neutral one of a bare O vacancy. None under −4 was tried, and those over +4 only for some impurities and added protons. The defect's own images are removed by that model too, with static permittivities, and its cell is lined up with the clean stack at the far atoms. Each binding energy is calculated as a difference from the same line in a gas. A shift uses no measured value. The valence edge of amorphous InGa₃Zn₂O₈ is its bulk's, at the layer's middle in the clean stack, in each functional's own bands, and a crystal's includes spin–orbit coupling. Its distance from this cell's last filled level is our DFT code's, with r²SCAN's for PBEsol. A measurement from the Fermi level is higher by that level's height over the edge. Against measurements, this study's HSE06 values (r²SCAN's at metals) were off on average by 0.32 eV (28.4%) in 55 shifts of atoms at interfaces or defects (with the right sign in 50 of the 51 of 0.3 eV or more), 0.33 eV (12.1%) in 16 shifts between layers (with the right sign in 16 of the 16 of 0.3 eV or more) and 0.42 eV (42% of a typical shift of 1 eV) in 38 lines counted from another element's or from a metal's Fermi level. Our marks are 25% with nine right signs in ten for each of the first two groups, and 0.5 eV for the third. By those, the first misses. Without GeO₂'s values, whose miss led us to change Ge's PAW file, the first group was 0.29 eV (26.6%) off, and the first misses. 49 more measured values have no calculated one. A measured peak's assignment to a bonding is itself often inferred, and some were measured on another shell, as Ga's and Ge's 3d. As a test of the frozen core, HSE06's shifts between gas molecules were set against all-electron ΔSCF in PySCF: Hf 4f was, on average over 3 shifts, 0.29 eV (21%) too large. Each value is one atom's, in one small model, and atoms of one bonding differ by a few tenths of an eV in a glass. The core is frozen but for the hole."}, {"for": ["50%: a vacancy of O, with 2 F (built at O113), 0.8 Å into the amorphous HfO₂ from interface 1: Hf178, bonded to the added F, with bonds to six O and one F"], "about": "XPS binding energies by ΔSCF in VASP 6.6.1, with plane waves to 420 eV and PAW potentials, in the screened hybrid HSE06, the meta-GGA r²SCAN and the GGA PBEsol, each self-consistent. A binding energy is the total energy with one core electron taken from one atom, less the ground state's, with the atoms held. The valence electrons relax about the hole. The hole is spherical and has no spin, and the other core electrons are frozen, so there are no multiplets, spin–orbit splittings, satellites or widths. The structures were relaxed beforehand in our DFT code's HSE06. The runs have the one k-point (¼, ¼, ¼). The electron leaves the cell, and the hole's periodic images are removed by this study's own solution of Komsa and Pasquarello's model, with the layers' calculated optical permittivities. That leaves a lone hole at its nearest interface, with the thick layer on each side going on for ever, and with any layer of under 8.5 Å between them as it is. No layer has free carriers. The defect has the lowest form that a search found near its site, from starts that were built by rule or proposed by learned potentials. It's named as it was built, and its bonds show what it became. Only a few of the added and near atoms have a hole. Most near ones were picked for a bond to an added atom or for the largest change of their potential in our DFT code, so they aren't typical. Each charge has the spin that a search for lower electronic states found in our DFT code, and keeps it with the hole. Of the charges that stayed at the defect, those given are up to three that HSE06 has lowest as the Fermi level crosses the upper half of the gap of amorphous InGaZnO₄, with the one at its top, and the neutral one of a bare O vacancy. None under −4 was tried, and those over +4 only for some impurities and added protons. The defect's own images are removed by that model too, with static permittivities, and its cell is lined up with the clean stack at the far atoms. Each binding energy is calculated as a difference from the same line in a gas. A shift uses no measured value. The valence edge of amorphous InGaZnO₄ is its bulk's, at the layer's middle in the clean stack, in each functional's own bands, and a crystal's includes spin–orbit coupling. Its distance from this cell's last filled level is our DFT code's, with r²SCAN's for PBEsol. A measurement from the Fermi level is higher by that level's height over the edge. Against measurements, this study's HSE06 values (r²SCAN's at metals) were off on average by 0.32 eV (28.4%) in 55 shifts of atoms at interfaces or defects (with the right sign in 50 of the 51 of 0.3 eV or more), 0.33 eV (12.1%) in 16 shifts between layers (with the right sign in 16 of the 16 of 0.3 eV or more) and 0.42 eV (42% of a typical shift of 1 eV) in 38 lines counted from another element's or from a metal's Fermi level. Our marks are 25% with nine right signs in ten for each of the first two groups, and 0.5 eV for the third. By those, the first misses. Without GeO₂'s values, whose miss led us to change Ge's PAW file, the first group was 0.29 eV (26.6%) off, and the first misses. 49 more measured values have no calculated one. A measured peak's assignment to a bonding is itself often inferred, and some were measured on another shell, as Ga's and Ge's 3d. As a test of the frozen core, HSE06's shifts between gas molecules were set against all-electron ΔSCF in PySCF: Hf 4f was, on average over 3 shifts, 0.29 eV (21%) too large. Each value is one atom's, in one small model, and atoms of one bonding differ by a few tenths of an eV in a glass. The core is frozen but for the hole."}], "members": [{"member": "25%: a vacancy of O, with 2 F (built at O113), 0.2 Å into the amorphous HfO₂ from interface 1: Hf144, bonded to the added F, with bonds to six O and two F", "note": "With the defect in charge 0, 4 bonds beyond the defect's own atoms have formed or broken, so the changes include a rearrangement of the stack. "}, {"member": "50%: a vacancy of O, with 2 F (built at O113), 0.8 Å into the amorphous HfO₂ from interface 1: Hf178, bonded to the added F, with bonds to six O and one F", "note": "With the defect in charge 0, Zn57 lies 2.0 Å from its own site in the clean stack; 10 bonds beyond the defect's own atoms have formed or broken, so the changes include a rearrangement of the stack."}]}, {"quantity": "the change that the defect makes in an atom's O 1s binding energy, in eV, with the defect in charge 0", "methods_and_checks": [{"for": ["25%: a vacancy of O, with 2 F (built at O113), 0.2 Å into the amorphous HfO₂ from interface 1: O97, 3.6 Å from the defect's centre, with bonds to four Hf"], "about": "XPS binding energies by ΔSCF in VASP 6.6.1, with plane waves to 420 eV and PAW potentials, in the screened hybrid HSE06, the meta-GGA r²SCAN and the GGA PBEsol, each self-consistent. A binding energy is the total energy with one core electron taken from one atom, less the ground state's, with the atoms held. The valence electrons relax about the hole. The hole is spherical and has no spin, and the other core electrons are frozen, so there are no multiplets, spin–orbit splittings, satellites or widths. The structures were relaxed beforehand in our DFT code's HSE06. The runs have the one k-point (¼, ¼, ¼). The electron leaves the cell, and the hole's periodic images are removed by this study's own solution of Komsa and Pasquarello's model, with the layers' calculated optical permittivities. That leaves a lone hole at its nearest interface, with the thick layer on each side going on for ever, and with any layer of under 8.5 Å between them as it is. No layer has free carriers. The defect has the lowest form that a search found near its site, from starts that were built by rule or proposed by learned potentials. It's named as it was built, and its bonds show what it became. Only a few of the added and near atoms have a hole. Most near ones were picked for a bond to an added atom or for the largest change of their potential in our DFT code, so they aren't typical. Each charge has the spin that a search for lower electronic states found in our DFT code, and keeps it with the hole. Of the charges that stayed at the defect, those given are up to three that HSE06 has lowest as the Fermi level crosses the upper half of the gap of amorphous InGa₃Zn₂O₈, with the one at its top, and the neutral one of a bare O vacancy. None under −4 was tried, and those over +4 only for some impurities and added protons. The defect's own images are removed by that model too, with static permittivities, and its cell is lined up with the clean stack at the far atoms. Each binding energy is calculated as a difference from the same line in a gas, and put on an absolute scale by the measured O 1s at 539.9 eV in H₂O (as given in Huang, J. Chem. Theory Comput., 20, 7990, 2024). A shift uses no measured value. The valence edge of amorphous InGa₃Zn₂O₈ is its bulk's, at the layer's middle in the clean stack, in each functional's own bands, and a crystal's includes spin–orbit coupling. Its distance from this cell's last filled level is our DFT code's, with r²SCAN's for PBEsol. A measurement from the Fermi level is higher by that level's height over the edge. Against measurements, this study's HSE06 values (r²SCAN's at metals) were off on average by 0.32 eV (28.4%) in 55 shifts of atoms at interfaces or defects (with the right sign in 50 of the 51 of 0.3 eV or more), 0.33 eV (12.1%) in 16 shifts between layers (with the right sign in 16 of the 16 of 0.3 eV or more) and 0.42 eV (42% of a typical shift of 1 eV) in 38 lines counted from another element's or from a metal's Fermi level. Our marks are 25% with nine right signs in ten for each of the first two groups, and 0.5 eV for the third. By those, the first misses. Without GeO₂'s values, whose miss led us to change Ge's PAW file, the first group was 0.29 eV (26.6%) off, and the first misses. 49 more measured values have no calculated one. A measured peak's assignment to a bonding is itself often inferred, and some were measured on another shell, as Ga's and Ge's 3d. Of the shifts in the first two groups, O's 12 were 0.50 eV (32.1%) off. As a test of the frozen core, HSE06's shifts between gas molecules were set against all-electron ΔSCF in PySCF: O 1s was, on average over 15 shifts, 0.02 eV (1%) off. Each value is one atom's, in one small model, and atoms of one bonding differ by a few tenths of an eV in a glass. The core is frozen but for the hole."}, {"for": ["50%: a vacancy of O, with 2 F (built at O113), 0.8 Å into the amorphous HfO₂ from interface 1: O198, 5.4 Å from the defect's centre, with bonds to three Hf"], "about": "XPS binding energies by ΔSCF in VASP 6.6.1, with plane waves to 420 eV and PAW potentials, in the screened hybrid HSE06, the meta-GGA r²SCAN and the GGA PBEsol, each self-consistent. A binding energy is the total energy with one core electron taken from one atom, less the ground state's, with the atoms held. The valence electrons relax about the hole. The hole is spherical and has no spin, and the other core electrons are frozen, so there are no multiplets, spin–orbit splittings, satellites or widths. The structures were relaxed beforehand in our DFT code's HSE06. The runs have the one k-point (¼, ¼, ¼). The electron leaves the cell, and the hole's periodic images are removed by this study's own solution of Komsa and Pasquarello's model, with the layers' calculated optical permittivities. That leaves a lone hole at its nearest interface, with the thick layer on each side going on for ever, and with any layer of under 8.5 Å between them as it is. No layer has free carriers. The defect has the lowest form that a search found near its site, from starts that were built by rule or proposed by learned potentials. It's named as it was built, and its bonds show what it became. Only a few of the added and near atoms have a hole. Most near ones were picked for a bond to an added atom or for the largest change of their potential in our DFT code, so they aren't typical. Each charge has the spin that a search for lower electronic states found in our DFT code, and keeps it with the hole. Of the charges that stayed at the defect, those given are up to three that HSE06 has lowest as the Fermi level crosses the upper half of the gap of amorphous InGaZnO₄, with the one at its top, and the neutral one of a bare O vacancy. None under −4 was tried, and those over +4 only for some impurities and added protons. The defect's own images are removed by that model too, with static permittivities, and its cell is lined up with the clean stack at the far atoms. Each binding energy is calculated as a difference from the same line in a gas, and put on an absolute scale by the measured O 1s at 539.9 eV in H₂O (as given in Huang, J. Chem. Theory Comput., 20, 7990, 2024). A shift uses no measured value. The valence edge of amorphous InGaZnO₄ is its bulk's, at the layer's middle in the clean stack, in each functional's own bands, and a crystal's includes spin–orbit coupling. Its distance from this cell's last filled level is our DFT code's, with r²SCAN's for PBEsol. A measurement from the Fermi level is higher by that level's height over the edge. Against measurements, this study's HSE06 values (r²SCAN's at metals) were off on average by 0.32 eV (28.4%) in 55 shifts of atoms at interfaces or defects (with the right sign in 50 of the 51 of 0.3 eV or more), 0.33 eV (12.1%) in 16 shifts between layers (with the right sign in 16 of the 16 of 0.3 eV or more) and 0.42 eV (42% of a typical shift of 1 eV) in 38 lines counted from another element's or from a metal's Fermi level. Our marks are 25% with nine right signs in ten for each of the first two groups, and 0.5 eV for the third. By those, the first misses. Without GeO₂'s values, whose miss led us to change Ge's PAW file, the first group was 0.29 eV (26.6%) off, and the first misses. 49 more measured values have no calculated one. A measured peak's assignment to a bonding is itself often inferred, and some were measured on another shell, as Ga's and Ge's 3d. Of the shifts in the first two groups, O's 12 were 0.50 eV (32.1%) off. As a test of the frozen core, HSE06's shifts between gas molecules were set against all-electron ΔSCF in PySCF: O 1s was, on average over 15 shifts, 0.02 eV (1%) off. Each value is one atom's, in one small model, and atoms of one bonding differ by a few tenths of an eV in a glass. The core is frozen but for the hole."}], "members": [{"member": "25%: a vacancy of O, with 2 F (built at O113), 0.2 Å into the amorphous HfO₂ from interface 1: O97, 3.6 Å from the defect's centre, with bonds to four Hf", "note": "With the defect in charge 0, 4 bonds beyond the defect's own atoms have formed or broken, so the changes include a rearrangement of the stack. ", "HSE06": -0.5}, {"member": "50%: a vacancy of O, with 2 F (built at O113), 0.8 Å into the amorphous HfO₂ from interface 1: O198, 5.4 Å from the defect's centre, with bonds to three Hf", "note": "With the defect in charge 0, Zn57 lies 2.0 Å from its own site in the clean stack; 10 bonds beyond the defect's own atoms have formed or broken, so the changes include a rearrangement of the stack.", "HSE06": -0.2}]}]}